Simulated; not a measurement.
{"formula": "PbLa3VO8", "space_group": "Cmcm", "property": "electronic permittivity and Born charges", "method": {"name": "HSE06 perturbation theory, with the ions held, on the structure from r²SCAN", "program": "dft", "known_error": "In our tests of HSE06 on 19 crystals without moments, the electronic permittivity was typically 2% from the measured one, and at worst 35% too low."}, "notes": ["The indices and the reflectance, at normal incidence, hold well below the gap and above the vibrations, and the polarisability is by Clausius and Mossotti's relation. A single permittivity is a mean over directions, and the single index and the reflectance follow from the mean electronic permittivity. The principal indices are listed lowest first, and the birefringence is their spread.", "Tensors have x along a and y in the plane of a and b, and a Born tensor is that of the atom at its site's listed position, with a row for each direction of the field. An element's sites are numbered in the structure's order.", "The structure's stability wasn't tested in HSE06.", "The values leave out spin–orbit coupling.", "The remaining notes are on the crystal's structure and ground state.", "In our tests on thirteen oxides of pentavalent V, the gap in r²SCAN was from 13% narrower than the measured one to 30% wider, and more often wider."], "values": {"electronic_permittivity": 4.17, "refractive_index": 2.04, "principal_refractive_indices": [2.034, 2.04, 2.051], "birefringence": 0.017, "reflectance_below_the_gap": 0.117, "electronic_polarisability_Å3_per_formula_unit": 25.6, "electronic_permittivity_tensor": [[4.21, 0, 0], [0, 4.14, 0], [0, 0, 4.16]], "born_charges_e": [{"site": "Pb", "mean": 2.91, "tensor": [[2.97, 0, 0], [0, 2.87, 0], [0, 0, 2.9]]}, {"site": "La1", "mean": 4.0, "tensor": [[3.75, 0, 0], [0, 4.03, 0], [0, 0, 4.24]]}, {"site": "La2", "mean": 4.2, "tensor": [[4.52, 0, 0], [0, 4.17, 0.02], [0, -0.44, 3.9]]}, {"site": "V", "mean": 3.99, "tensor": [[4.09, 0, 0], [0, 3.9, 0], [0, 0, 3.98]]}, {"site": "O1", "mean": -2.66, "tensor": [[-2.81, 0, 0], [0, -2.83, -0.18], [0, -0.37, -2.34]]}, {"site": "O2", "mean": -2.21, "tensor": [[-1.07, 0, 0], [0, -1.88, 0.85], [0, 1.21, -3.67]]}, {"site": "O3", "mean": -2.24, "tensor": [[-3.0, -0.93, 0], [-0.87, -2.34, 0], [0, 0, -1.38]]}, {"site": "O4", "mean": -2.54, "tensor": [[-3.05, 0.71, 0], [0.38, -2.51, 0], [0, 0, -2.06]]}]}, "structure": {"cell": {"a": 5.879, "b": 17.956, "c": 7.913}, "sites": [["Pb", "4c", 0, 0.2103, 0.25], ["La", "4c", 0, 0.0067, 0.25], ["La", "8f", 0, 0.3954, 0.5115], ["V", "4c", 0, 0.8133, 0.25], ["O", "8e", 0.2577, 0, 0], ["O", "8f", 0, 0.2404, 0.5742], ["O", "8g", 0.234, 0.8727, 0.25], ["O", "8g", 0.2479, 0.118, 0.25]], "relaxed_in": "r²SCAN", "starting_structure": "a measured one from the Crystallography Open Database"}, "ground_state": {"method": "r²SCAN", "program": "dft", "energy_above_hull_meV_per_atom": 0, "magnetic_order": "none"}, "run_times": {"this_property": ["HSE06 single point (26 atoms, 6 k-points): 15 s on 16 vCPUs (AMD EPYC).", "HSE06 DFPT permittivity and Born charges with their ground state (26 atoms, 6 k-points, further k-points of its own for the field's response): 76 s on 16 vCPUs (AMD EPYC).", "Together these used 24 vCPU-minutes."]}}